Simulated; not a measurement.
{"formula": "La3ZnO6", "space_group": "Cmc2_1", "property": "relaxed structure and formation energy", "method": {"name": "r²SCAN", "program": "dft", "known_error": "On oxides and halides in our tests, it missed measured formation enthalpies by 0.07 eV per atom and volumes by 1% on average. Its competing phases and elements may have used one too. Put on one zero, their energies agreed within 0.13 meV per atom in nine of ten, but about one magnetic run in fifty ended in another state."}, "notes": ["A learned potential took the relaxation's first steps, and DFT finished it. No distortion of lower symmetry was looked for, except any that an order of spins or orbitals brings, so the crystal may be unstable against one.", "The hull is built from a list of measured and predicted phases of these elements, in the same method. Most of those were relaxed by a learned potential and then loosely by DFT, which in a few left the potential's cell as it was.", "A label such as La1 counts that element's sites, in the structure's order.", "The formation energy is relative to double hcp La, hcp Zn and O₂ molecules.", "Our list of phases has no other structure of this formula, so none was compared.", "Without a U, r²SCAN can turn an insulating oxide or halide with moments into a metal.", "r²SCAN can give a metal moments that are too large, or that the real one lacks, and can choose the wrong order."], "caution": "Some of these results are doubtful; see the notes after them.", "values": {"formation_energy_eV_per_atom": -3.022, "energy_above_hull_meV_per_atom": 89, "cohesive_energy_eV_per_atom": 6.05, "band_gap_eV": 0.0, "states_at_fermi_level_per_eV_per_atom": 0.25, "unenhanced_sommerfeld_coefficient_mJ_per_K2_per_mol_of_atoms": 0.58, "density_g_per_cm3": 6.02, "volume_Å3_per_atom": 15.94, "magnetic_order": "ferromagnetic", "kind_of_order_is_decided_in_this_method": true, "net_moment_μB_per_formula_unit": 1.0, "dimensions_of_bonding": 3, "is_polar": true, "nearest_neighbours_Å": {"Zn–O": 1.9, "La–O": 2.36}, "neighbours": {"La1": "7 O at 2.42 to 2.57 Å", "La2": "7 O at 2.36 to 2.81 Å", "Zn": "4 O (1 at 1.90, 2 at 1.96 and 1 at 2.00 Å) [ZnO₄ tetrahedron, angles 98 to 119°]", "O1 and O3": "1 Zn at 1.90 to 1.96 Å and 3 La at 2.39 to 2.57 Å", "O2": "1 Zn at 2.00 Å and 4 La (2 at 2.73 and 2 at 2.81 Å)", "O4": "4 La at 2.36 to 2.43 Å"}, "shortest_distances_of_other_pairs_Å": {"La–Zn": 3.38, "La–La": 3.76}, "lowest_mixture_of_other_formulas": [{"formula": "La2O3", "space_group": "P-3m1", "share_of_atoms": 0.5, "formation_energy_eV_per_atom": -3.683, "structure_is_from": "the Materials Project"}, {"formula": "La2O2(O2)", "space_group": "C2/m", "share_of_atoms": 0.3, "formation_energy_eV_per_atom": -3.141, "structure_is_by_analogy": true}, {"formula": "ZnO", "space_group": "P6_3mc", "share_of_atoms": 0.2, "formation_energy_eV_per_atom": -1.636, "structure_is_from": "the Materials Project"}], "energy_above_that_mixture_meV_per_atom": 89}, "structure": {"cell": {"a": 9.515, "b": 11.753, "c": 5.7}, "sites": [["La", "4a", 0, 0.106, 0], ["La", "8b", 0.1978, 0.389, 0.0403], ["Zn", "4a", 0, 0.3054, 0.5737], ["O", "4a", 0, 0.2892, 0.2422], ["O", "4a", 0, 0.4629, 0.7069], ["O", "8b", 0.1551, 0.2393, 0.7533], ["O", "8b", 0.1574, 0.0118, 0.2729]], "relaxed_in": "r²SCAN", "before_relaxation": {"source": "a calculated one from the Alexandria database", "space_group": "Cmc2_1", "cell": {"a": 9.5, "b": 11.866, "c": 5.708}, "sites": [["La", "4a", 0, 0.1063, 0], ["La", "8b", 0.1955, 0.3897, 0.0413], ["Zn", "4a", 0, 0.3086, 0.5725], ["O", "4a", 0, 0.2852, 0.2363], ["O", "4a", 0, 0.4639, 0.714], ["O", "8b", 0.1561, 0.2374, 0.7562], ["O", "8b", 0.1587, 0.0118, 0.2735]]}}, "notes_on_the_results": {"notes": ["The states at the Fermi level are averaged over about 0.1 eV. Its bands overlap so little that this average may be what gives it most of them, so they and the Sommerfeld coefficient are only rough.", "Any gap is under 0.05 eV, as the valence and conduction bands touch or nearly do."]}, "run_times": {"relaxation_and_ground_state": ["The learned potential PET-MAD, first guess at the structure, which DFT may not use (20 atoms): 10 s on 4 vCPUs (AMD EPYC).", "r²SCAN single point, 6 runs: from 11 s (20 atoms, 54 k-points, light settings) to 2.7 min (20 atoms, 360 k-points, spin-polarised) on 4 vCPUs, summing to 6.7 min.", "r²SCAN single point, 7 runs (spin-polarised): from 9 s (20 atoms, 72 k-points, light settings) to 1.8 min (40 atoms, 180 k-points) on 16 vCPUs, summing to 4.1 min.", "r²SCAN single point (20 atoms, 288 k-points, spin-polarised): 4 s on one H100 GPU.", "r²SCAN relaxation (20 atoms, 120 k-points, spin-polarised, 8 steps): 36 s on 16 vCPUs (AMD EPYC).", "r²SCAN single point with band energies, 2 runs (20 atoms, 360 k-points, spin-polarised): 5 s (bands at 22 k-points) and 7 s (bands at 153 k-points) on one H100 GPU.", "r²SCAN single point with band energies (20 atoms, 360 k-points, bands at 30 k-points, spin-polarised): 54 s on 16 vCPUs (AMD EPYC).", "r²SCAN single point with band energies (20 atoms, 360 k-points, bands at 15 k-points, spin-polarised): 3.7 min on 4 vCPUs (Intel Xeon 6975P-C).", "Together these used 2.2 vCPU-hours and 16 s of an H100."]}}